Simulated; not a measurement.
{"title": "SiH₂Cl₂(g) → SiH₂Cl* + Cl*, at an adatom and the nearest rest atom (bare Ge and bare Ge) on Ge(111)-2×2 with adatoms", "sort": "dissociative adsorption", "process": "epitaxy on Ge from the vapour, or its doping, pretreatment or contamination", "equation": "SiH₂Cl₂(g) → SiH₂Cl* + Cl*", "surface": "Ge(111)-2×2 with adatoms: one adatom over a second-layer atom (the T4 site) and one rest atom in each 2×2 unit, as a model of the clean face's larger reconstruction. It is clean. The site is an adatom and the nearest rest atom (Ge and Ge), which are bare. In the equation, * marks a group on the surface.", "molecules": ["dichlorosilane"], "series": [{"series": "dissociative adsorption, as the crystal changes (reaction: SiH₂Cl₂(g) → SiH₂Cl* + Cl*; face: (111)-2×2 with adatoms; cover of the other sites: none; site: an adatom and the nearest rest atom)", "what_changes": "the crystal", "here": "Ge, at an adatom and the nearest rest atom (bare Ge and bare Ge)"}, {"series": "dissociative adsorption, as the reaction changes (crystal: Ge; face: (111)-2×2 with adatoms; cover of the other sites: none; at an adatom and the nearest rest atom (bare Ge and bare Ge))", "what_changes": "the reaction", "here": "SiH₂Cl₂(g) → SiH₂Cl* + Cl*"}], "method": {"slab": "The slab has 8 atomic layers, and was built at the bulk's r²SCAN+rVV10 lattice constants. Its lowest two layers are held, as is the underside's ending of H. The top's reconstruction and cover were chosen, and weren't tested against others. For this record DFT relaxed all but the 36 held atoms of the slab's 111 (Ge₉₉H₁₂), in a periodic cell of 13.86 by 13.86 Å at 60° (1.66 nm²) that is 30 Å high.", "dft": "Plane-wave PAW DFT in our DFT code, with a cutoff of 510 eV (around which the plane waves fade out), a 2×2 mesh of k-points shifted from Γ by 0.5 and 0.5 of a step, Gaussian smearing of 0.02 eV and a dipole correction. Each gas is one molecule in a box, at the same cutoff. Structures were converged on r²SCAN+rVV10's own forces, to 0.03 eV/Å unless a doubt says otherwise, by our optimiser, in which a learned potential only chooses the next point. Each energy is then a single point with a search for lower electronic states, magnetic ones included. The values in HSE06-D3(BJ), rev-vdW-DF2 and RPBE are such single points on r²SCAN+rVV10's structures, and not those methods' own minima or saddles. RPBE has no dispersion term, so can put a state that dispersion binds, as it does a large adsorbed molecule, far too high.", "search": "Paths were searched with the potential PET-MAD (PET-MAD-S 1.6, learned from r²SCAN without spin), with D3(BJ) added. From 4 choices of reacting atoms it relaxed 140 poses with the bonds half made, tried to climb from 20 of them to saddles, and drove the bonds from 10 other starts, and found 9 paths, repeats included. The choices were of these sorts: SiH₂Cl goes to the Ge adatom and Cl to the Ge rest atom; SiH₂Cl goes to the Ge rest atom and Cl to the Ge adatom. 3 of the lowest paths were then tried in DFT. The record gives one that runs downhill from the gas if there is one, and otherwise the lowest, preferring those without side reactions. Each saddle has a negative curvature in DFT, and was followed down on both sides. A lower path, or another reaction altogether, may exist. Any barrier between the gas and the path's start wasn't searched for in DFT.", "zero_point_terms": "They are harmonic, from the vibrations of 14 atoms at and around the reacting bonds, with all the others held. Each is for r²SCAN+rVV10's own states, and needn't suit a method whose value is between others.", "warnings": "The optimiser's points go through the program's interface for dynamics, which can warn of a trajectory's energy whenever the search jumps to an unrelated structure. A real change of electronic state at a given structure shows against its single point, and is then listed as a doubt."}, "known_errors": ["This sort of step missed our check against measurements. Against 3 measured activation energies of hydrides' and HCl's sticking on Si(001) and Ge(001), with zero-point terms added and the lowest of our mechanisms for each, r²SCAN+rVV10 was off by 0.33 eV on average (98% of their mean size), and too low in each. On the same structures the error was 0.26 eV (77%) in HSE06-D3(BJ), 0.21 eV (62%) in rev-vdW-DF2, 0.19 eV (57%) in RPBE. An apparent activation energy of sticking is only a rough measure of the saddle's energy from the gas.", "In 94 random steps of this kind, a second search with two to four times the tries found a path more than 0.1 eV lower, or one with no barrier, in 6, where barriers averaged 1.0 eV. Six slower ones hadn't ended, and neither search can find a mechanism that wasn't among its routes.", "On our structures, mostly of non-metals, VASP's single points repeated 133 of r²SCAN+rVV10's barriers to 0.008 eV on average (1% of their mean size), and 159 reaction energies to 0.012 eV (1%). A finer k-mesh moved such values by under 0.01 eV on average (under 1%), and by 0.17 eV at most.", "Energies are electronic ones, extrapolated to no smearing, with no zero-point, thermal or entropy terms and no spin–orbit coupling. They hold for this slab and coverage, and the slab's size wasn't varied for this case."], "reacting_bonds": {"site_and_mechanism": "SiH₂Cl goes to the Ge rest atom and Cl to the Ge adatom", "bonds_to_form": ["Si112–Ge3", "Cl113–Ge110"], "bonds_to_break": ["Si112–Cl113"]}, "outcome": "One saddle was found on the path.", "values": [{"quantity": "barrier", "definition": "The energy of the saddle less that of the adsorbed complex. The path itself starts 0.12 eV above the latter, and no barrier between those two was calculated.", "eV": {"r²SCAN+rVV10": 0.46, "HSE06-D3(BJ)": 0.46, "rev-vdW-DF2": 0.53, "RPBE": 0.64}, "agreement": "The slab's 3 methods with dispersion span 0.07 eV, or 15% of r²SCAN+rVV10's value.", "zero_point_term_to_add_eV": {"r²SCAN+rVV10": -0.01}}, {"quantity": "saddle's energy from the gas", "definition": "The energy of the saddle less that of the reactants apart. It's negative where the saddle lies below the gas's level.", "eV": {"r²SCAN+rVV10": 0.08, "HSE06-D3(BJ)": -0.11, "rev-vdW-DF2": 0.17, "RPBE": 0.83}, "agreement": "The slab's 3 methods with dispersion disagree on the sign, and span 0.28 eV. RPBE, without dispersion, has the same sign as r²SCAN+rVV10.", "zero_point_term_to_add_eV": {"r²SCAN+rVV10": -0.01}}, {"quantity": "reverse barrier", "definition": "The energy of the saddle less that of the path's end.", "eV": {"r²SCAN+rVV10": 1.1, "HSE06-D3(BJ)": 1.17, "rev-vdW-DF2": 0.94, "RPBE": 1.12}, "agreement": "The slab's 3 methods with dispersion span 0.23 eV, or 21% of r²SCAN+rVV10's value.", "zero_point_term_to_add_eV": {"r²SCAN+rVV10": -0.01}}, {"quantity": "largest rise", "definition": "Each method's own largest rise from one state to a later one, between the reactants and the products, among the states that it calculated. In r²SCAN+rVV10 it's from the adsorbed complex to the saddle.", "eV": {"r²SCAN+rVV10": 0.46, "HSE06-D3(BJ)": 0.46, "rev-vdW-DF2": 0.53, "RPBE": 0.83}, "agreement": "The slab's 3 methods with dispersion span 0.07 eV, or 15% of r²SCAN+rVV10's value.", "zero_point_term_to_add_eV": {"r²SCAN+rVV10": -0.01}}, {"quantity": "adsorption energy", "definition": "The energy of the adsorbed complex less that of the reactants apart. It's negative where the gas binds, before it reacts. Only places near the reacting sites were searched.", "eV": {"r²SCAN+rVV10": -0.38, "HSE06-D3(BJ)": -0.56, "rev-vdW-DF2": -0.37, "RPBE": 0.19}, "agreement": "The slab's 3 methods with dispersion agree on the sign, and span 0.19 eV, or 50% of r²SCAN+rVV10's value. RPBE, without dispersion, has the opposite sign to r²SCAN+rVV10.", "zero_point_term_to_add_eV": {"r²SCAN+rVV10": 0.01}}, {"quantity": "reaction energy", "definition": "The energy of the path's end less that of the reactants apart. It's negative where the step releases energy. The product is the minimum in which this path ends, and may not be the lowest.", "eV": {"r²SCAN+rVV10": -1.02, "HSE06-D3(BJ)": -1.28, "rev-vdW-DF2": -0.77, "RPBE": -0.29}, "agreement": "The slab's 3 methods with dispersion agree on the sign, and span 0.51 eV, or 50% of r²SCAN+rVV10's value. RPBE, without dispersion, has the same sign as r²SCAN+rVV10.", "zero_point_term_to_add_eV": {"r²SCAN+rVV10": 0.01}}], "rate_constants": {"about": "log₁₀ of rates in s⁻¹ over one saddle at one site, by harmonic transition-state theory. Each takes its method's energies, and r²SCAN+rVV10's quantum vibrations of the atoms that the zero-point terms cover, with those under 50 cm⁻¹ raised to that. The spread is that of the methods with dispersion. It isn't the whole error, since tunnelling, other paths, anharmonic motion and the other atoms' entropy are left out. None is given where a barrier is too low for the theory, or from a molecule that the method binds by under 3kT. They haven't been checked against measurements, and aren't rates of growth or etching.", "tables": [{"of": "From the gas over the saddle. It's for a free site and an ideal gas at 1 Torr, and holds while adsorbed molecules mostly desorb again. None is given where they would mostly fill the site.", "rates": [{"celsius": 300, "log10_per_second": {"r²SCAN+rVV10": -0.3, "HSE06-D3(BJ)": 1.4, "rev-vdW-DF2": -1.1, "RPBE": -6.9}, "spread_in_decades": 2.5}, {"celsius": 400, "log10_per_second": {"r²SCAN+rVV10": -0.1, "HSE06-D3(BJ)": 1.3, "rev-vdW-DF2": -0.7, "RPBE": -5.7}, "spread_in_decades": 2.0}, {"celsius": 500, "log10_per_second": {"r²SCAN+rVV10": 0.1, "HSE06-D3(BJ)": 1.3, "rev-vdW-DF2": -0.5, "RPBE": -4.8}, "spread_in_decades": 1.8}]}, {"of": "From the adsorbed complex over the saddle. The molecule can desorb instead, so this doesn't rank gases by how readily they react.", "rates": [{"celsius": 300, "log10_per_second": {"r²SCAN+rVV10": 7.5, "HSE06-D3(BJ)": 7.5, "rev-vdW-DF2": 6.8, "RPBE": null}, "spread_in_decades": 0.7}, {"celsius": 400, "log10_per_second": {"r²SCAN+rVV10": 8.1, "HSE06-D3(BJ)": 8.1, "rev-vdW-DF2": 7.5, "RPBE": null}, "spread_in_decades": 0.6}, {"celsius": 500, "log10_per_second": {"r²SCAN+rVV10": 8.5, "HSE06-D3(BJ)": 8.5, "rev-vdW-DF2": 8.0, "RPBE": null}, "spread_in_decades": 0.5}]}, {"of": "Backwards from the path's end over the saddle.", "rates": [{"celsius": 300, "log10_per_second": {"r²SCAN+rVV10": 2.5, "HSE06-D3(BJ)": 1.8, "rev-vdW-DF2": 3.9, "RPBE": 2.3}, "spread_in_decades": 2.1}, {"celsius": 400, "log10_per_second": {"r²SCAN+rVV10": 3.9, "HSE06-D3(BJ)": 3.4, "rev-vdW-DF2": 5.1, "RPBE": 3.7}, "spread_in_decades": 1.7}, {"celsius": 500, "log10_per_second": {"r²SCAN+rVV10": 5.0, "HSE06-D3(BJ)": 4.5, "rev-vdW-DF2": 6.0, "RPBE": 4.8}, "spread_in_decades": 1.5}]}]}, "states": {"about": "All of these are r²SCAN+rVV10's, unless a key names another method. An atom's number is its place in the cell, and a bonded neighbour is any atom within about 1.3 times the sum of the covalent radii, which at a saddle can be a mere contact. Energies count from the surface before the step, with any arriving gas far away. An imaginary wavenumber is from DFT's curvature along a direction that the optimiser's model gave, so its size is a lower limit. Stiff vibrations are the harmonic ones above 1300 cm⁻¹, of the atoms around the reacting bonds alone. Bader's charges are left out where their basins were doubtful, and on a slab with covalent bonds between like atoms, where their signs can mislead. Löwdin's are on another scale, and are too positive by the electrons that their orbitals miss, as their mean shows. A slab's gap and edges are those of the whole thin slab at its k-points, surface states and underside included, so they aren't the material's own. Those points omit Γ, so they can overstate even the slab's gap, and serve only to compare states. Where a molecule has no bound empty level, its LUMO is a state of its box. The dipole is the whole cell's, and is positive where its positive end is on top.", "in_order": [{"state": "the surface before the step", "is": "a minimum", "bonded_neighbours_Å": {"Ge3": "Ge14 2.48, Ge17 2.48, Ge15 2.48", "Ge110": "Ge16 2.59, Ge2 2.62, Ge4 2.63, Ge6 2.63"}, "loewdin_charges_e": {"Ge3": -0.09, "Ge110": 0.11, "mean of all atoms": 0.03}, "gap_eV": {"r²SCAN+rVV10": 0.6, "HSE06-D3(BJ)": 0.87}, "band_edges_from_the_vacuum_eV": {"r²SCAN+rVV10": {"highest_filled": -4.81, "lowest_empty": -4.21}, "HSE06-D3(BJ)": {"highest_filled": -4.88, "lowest_empty": -4.01}}, "dipole_e_Å": -0.26}, {"state": "the arriving gas", "is": "a molecule of SiH₂Cl₂", "lengths_Å": {"Si112–Cl113": 2.04}, "stiff_vibrations_per_cm": [2268, 2280], "bonded_neighbours_Å": {"Si112": "H115 1.47, H116 1.47, Cl113 2.04, Cl114 2.04", "Cl113": "Si112 2.04"}, "loewdin_charges_e": {"Si112": 0.97, "Cl113": -0.24, "mean of all atoms": 0.07}, "homo_lumo_gap_eV": {"r²SCAN+rVV10": 7.38, "HSE06-D3(BJ)": 8.03}}, {"state": "the adsorbed complex", "is": "a minimum off the path, the lowest that was found with the gas whole, which may lie at another site", "energy_eV": -0.38, "lengths_Å": {"Si112–Cl113": 2.04, "H116–Ge9": 2.93, "Si112–Ge7": 3.79}, "stiff_vibrations_per_cm": [2237, 2255], "bonded_neighbours_Å": {"Ge7": "Ge19 2.49, Ge21 2.50, Ge17 2.50, Ge111 2.63", "Ge9": "Ge23 2.50, Ge20 2.50, Ge21 2.50, Ge109 2.63", "Si112": "H116 1.48, H115 1.48, Cl114 2.04, Cl113 2.04", "Cl113": "Si112 2.04", "H116": "Si112 1.48"}, "loewdin_charges_e": {"Ge7": 0.0, "Ge9": 0.02, "Si112": 0.93, "Cl113": -0.23, "H116": -0.11, "mean of all atoms": 0.03}, "gap_eV": {"r²SCAN+rVV10": 0.59, "HSE06-D3(BJ)": 0.86}, "dipole_e_Å": -0.42}, {"state": "the path's start", "is": "a minimum", "energy_eV": -0.26, "lengths_Å": {"Si112–Ge3": 3.58, "Cl113–Ge110": 5.17, "Si112–Cl113": 2.05}}, {"state": "the saddle", "is": "a saddle", "energy_eV": 0.08, "lengths_Å": {"Si112–Ge3": 2.54, "Cl113–Ge110": 2.63, "Si112–Cl113": 2.38}, "angles_deg": {"Cl113–Si112–Ge3": 153, "Si112–Cl113–Ge110": 86}, "imaginary_wavenumber_per_cm": 124, "stiff_vibrations_per_cm": [2069, 2245], "bonded_neighbours_Å": {"Ge3": "Ge15 2.43, Ge17 2.46, Ge14 2.46, Si112 2.54", "Ge110": "Ge6 2.63, Ge2 2.65, Ge16 2.73, Ge4 2.73, Cl113 2.63", "Si112": "H115 1.47, H116 1.48, Cl114 2.05, Cl113 2.38, Ge3 2.54", "Cl113": "Si112 2.38, Ge110 2.63"}, "loewdin_charges_e": {"Ge3": -0.08, "Ge110": 0.22, "Si112": 0.78, "Cl113": -0.29, "mean of all atoms": 0.03}, "gap_eV": {"r²SCAN+rVV10": 0.58, "HSE06-D3(BJ)": 0.85}, "dipole_e_Å": -0.58}, {"state": "the path's end", "is": "a minimum", "energy_eV": -1.02, "lengths_Å": {"Si112–Ge3": 2.38, "Cl113–Ge110": 2.2, "Si112–Cl113": 4.59}, "stiff_vibrations_per_cm": [2207, 2224], "bonded_neighbours_Å": {"Ge3": "Si112 2.38, Ge14 2.43, Ge17 2.43, Ge15 2.43", "Ge110": "Cl113 2.20, Ge6 2.62, Ge2 2.62, Ge4 2.64, Ge16 2.85", "Si112": "H116 1.48, H115 1.48, Cl114 2.07, Ge3 2.38", "Cl113": "Ge110 2.20"}, "loewdin_charges_e": {"Ge3": -0.05, "Ge110": 0.31, "Si112": 0.65, "Cl113": -0.25, "mean of all atoms": 0.03}, "gap_eV": {"r²SCAN+rVV10": 0.54, "HSE06-D3(BJ)": 0.81}, "dipole_e_Å": -0.58}]}, "structures": {"about": "Positions in Å of the reacting groups and the atoms that hold them, with the vacuum along +z. The slab is periodic in its plane, so two bonded atoms may be printed a cell apart. The minima and saddles are r²SCAN+rVV10's.", "the path's start": "Ge2 9.29 0.10 18.03; Ge3 5.76 2.01 18.72; Ge4 12.60 2.01 18.02; Ge6 9.29 3.92 18.03; Ge14 6.84 0.15 17.51; Ge15 3.61 2.01 17.49; Ge16 10.38 2.01 16.87; Ge17 6.84 3.87 17.49; Ge110 10.40 2.00 19.46; Si112 6.82 1.39 22.08; Cl113 7.81 1.26 23.87; Cl114 5.38 -0.06 22.02; H115 6.18 2.71 22.01; H116 7.80 1.14 21.02", "the saddle": "Ge2 9.32 0.12 18.04; Ge3 5.73 2.01 18.45; Ge4 12.59 2.01 18.11; Ge6 9.31 3.89 18.07; Ge14 6.88 0.08 17.45; Ge15 3.49 2.01 17.48; Ge16 10.42 2.02 16.89; Ge17 6.89 3.93 17.45; Ge110 10.31 2.01 19.62; Si112 7.02 2.07 20.63; Cl113 9.03 2.11 21.92; Cl114 6.16 0.52 21.66; H115 6.67 3.43 21.08; H116 8.00 1.75 19.56", "the path's end": "Ge2 9.36 0.17 18.11; Ge3 5.78 2.00 18.21; Ge4 12.50 2.00 18.11; Ge6 9.36 3.84 18.11; Ge14 6.95 0.02 17.45; Ge15 3.46 2.01 17.45; Ge16 10.39 2.01 16.82; Ge17 6.95 3.99 17.45; Ge110 10.37 2.01 19.67; Si112 5.84 2.01 20.59; Cl113 10.25 2.02 21.87; Cl114 3.91 1.89 21.33; H115 6.44 3.27 21.10; H116 6.60 0.84 21.10"}, "run_times": ["relaxations with the learned potential PET-MAD and D3(BJ) (111 atoms): 57 s on 8 vCPUs (AMD EPYC).", "search for the step's paths with the learned potential PET-MAD and D3(BJ) (116 atoms): 2,486 s on 16 vCPUs (AMD EPYC).", "r²SCAN+rVV10 relaxation in our DFT code, with the learned potential PET-MAD choosing the steps, 4 runs (111 to 116 atoms): 97 to 1,269 s each on 16 vCPUs (AMD EPYC, Intel Xeon).", "r²SCAN+rVV10 single point in our DFT code, with a search for lower electronic states, 7 runs (111 to 116 atoms): 331 to 1,158 s each on 16 vCPUs (AMD EPYC, AMD EPYC 9755, Intel Xeon).", "r²SCAN+rVV10 relaxation of a molecule in our DFT code, with the learned potential PET-MAD choosing the steps (5 atoms): 17 s on 8 vCPUs (AMD EPYC).", "r²SCAN+rVV10 single point of a molecule in our DFT code, with a search for lower electronic states (5 atoms): 21 s on 8 vCPUs (AMD EPYC).", "r²SCAN+rVV10 search for saddles and their ends in our DFT code, with the learned potential PET-MAD choosing the steps (116 atoms): 2,966 s on 16 vCPUs (Intel Xeon).", "rev-vdW-DF2 single point of a molecule in our DFT code, with a search for lower electronic states (5 atoms): 11 s on 8 vCPUs (AMD EPYC).", "RPBE single point of a molecule in our DFT code, with a search for lower electronic states (5 atoms): 7 s on 8 vCPUs (AMD EPYC).", "HSE06-D3(BJ) single point of a molecule in our DFT code, with a search for lower electronic states (5 atoms): 16 s on 8 vCPUs (AMD EPYC).", "rev-vdW-DF2 single point in our DFT code, with a search for lower electronic states (111 atoms): 1,041 s on 16 vCPUs (Intel Xeon).", "RPBE single point in our DFT code, with a search for lower electronic states (111 atoms): 260 s on 16 vCPUs (AMD EPYC).", "HSE06-D3(BJ) single point in our DFT code, with a search for lower electronic states (111 atoms): 1,882 s on 32 vCPUs (Intel Xeon).", "rev-vdW-DF2 single points on 3 structures in our DFT code, with a search for lower electronic states (116 atoms): 1,120 s on 16 vCPUs (Intel Xeon).", "RPBE single points on 3 structures in our DFT code, with a search for lower electronic states (116 atoms): 1,995 s on 16 vCPUs (Intel Xeon).", "HSE06-D3(BJ) single points on 3 structures in our DFT code, with a search for lower electronic states (116 atoms): 5,831 s on 32 vCPUs (Intel Xeon).", "r²SCAN+rVV10 force constants by finite differences in our DFT code, 4 runs (111 to 116 atoms): 1,346 to 5,011 s each on 16 vCPUs (AMD EPYC, Intel Xeon).", "r²SCAN+rVV10 force constants by finite differences in our DFT code (5 atoms): 58 s on 8 vCPUs (AMD EPYC)."]}